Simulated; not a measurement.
{"formula": "Ba6AgN3", "space_group": "P-1", "property": "relaxed structure and formation energy", "method": {"name": "r²SCAN+rVV10", "program": "dft"}, "notes": ["In our tests the cohesive energies of 22 transition metals missed by 0.4 eV per atom on average, and a compound carries its elements' errors in proportion.", "The states at the Fermi level are averaged over about 0.1 eV.", "A label such as Ba1 counts that element's sites, in the structure's order.", "The formation energy is relative to fcc Ag, bcc Ba and N₂ molecules.", "Our list of phases has no other structure of this formula, so none was compared."], "caution": "Some of these results are doubtful; see the notes after them.", "structure": {"cell": {"a": 3.992, "b": 11.515, "c": 14.794, "alpha": 102.87, "beta": 97.72, "gamma": 99.95}, "sites": [["Ag", "2i", 0.0003, 0.1164, 0.3779], ["Ba", "2i", 0.1473, 0.5178, 0.2814], ["Ba", "2i", 0.151, 0.8559, 0.9433], ["Ba", "2i", 0.1611, 0.1934, 0.6242], ["Ba", "2i", 0.3354, 0.9625, 0.2049], ["Ba", "2i", 0.3425, 0.6413, 0.5456], ["Ba", "2i", 0.3545, 0.3218, 0.8902], ["N", "2i", 0.2398, 0.7406, 0.2429], ["N", "2i", 0.2571, 0.4192, 0.589], ["N", "2i", 0.2601, 0.0959, 0.9285]], "relaxed_in": "r²SCAN+rVV10", "before_relaxation": {"source": "a calculated one from the Alexandria database", "space_group": "P2_1/m", "cell": {"a": 12.235, "b": 4.001, "c": 14.767, "beta": 108.02}, "sites": [["Ag", "2e", 0.1209, 0.25, 0.4105], ["Ba", "2e", 0.0271, 0.25, 0.7878], ["Ba", "2e", 0.1396, 0.25, 0.057], ["Ba", "2e", 0.4664, 0.25, 0.7223], ["Ba", "2e", 0.6308, 0.25, 0.57], ["Ba", "2e", 0.6954, 0.25, 0.1096], ["Ba", "2e", 0.8282, 0.25, 0.3807], ["N", "2e", 0.2377, 0.25, 0.7578], ["N", "2e", 0.5153, 0.25, 0.3888], ["N", "2e", 0.9122, 0.25, 0.073]]}}, "values": {"formation_energy_eV_per_atom": -0.565, "energy_above_hull_meV_per_atom": 32, "cohesive_energy_eV_per_atom": 3.66, "band_gap_eV": 0.0, "states_at_fermi_level_per_eV_per_atom": 0.23, "unenhanced_sommerfeld_coefficient_mJ_per_K2_per_mol_of_atoms": 0.53, "density_g_per_cm3": 5.03, "volume_Å3_per_atom": 32.12, "magnetic_order": "antiferromagnetic", "kind_of_order_is_decided_in_this_method": true, "net_moment_μB_per_formula_unit": 0.0, "dimensions_of_bonding": 3, "is_polar": false, "nearest_neighbours_Å": {"Ba–N": 2.7, "Ag–Ba": 3.35}, "neighbours": {"Ag": "6 Ba at 3.35 to 3.51 Å", "Ba1 and Ba2": "3 N at 2.70 to 2.78 Å [BaN₃, with angles of 91 to 95°]", "Ba3, Ba4 and Ba5": "3 N at 2.71 to 2.78 Å and 2 Ag at 3.35 to 3.51 Å [BaN₃, with angles of 92, 93, 94 and 95°]", "Ba6": "3 N (1 at 2.75 and 2 at 2.76 Å) [BaN₃, with angles of 93°]", "N1, N2 and N3": "6 Ba at 2.70 to 2.78 Å [NBa₆ octahedron, angles 85 to 96°]"}, "shortest_distances_of_other_pairs_Å": {"Ba–Ba": 3.72, "Ag–Ag": 3.99}, "lowest_mixture_of_other_formulas": [{"formula": "Ba12N7", "space_group": "P2/m", "share_of_atoms": 0.475, "formation_energy_eV_per_atom": -0.672, "structure_is_from": "our own calculations"}, {"formula": "Ba2N", "space_group": "R-3m", "share_of_atoms": 0.375, "formation_energy_eV_per_atom": -0.637, "structure_is_from": "the Materials Project"}, {"formula": "BaAg2", "space_group": "Imma", "share_of_atoms": 0.15, "formation_energy_eV_per_atom": -0.259, "structure_is_from": "the Materials Project"}], "energy_above_that_mixture_meV_per_atom": 32}, "notes_on_the_results": {"notes": ["A learned potential took the first steps in at least one of the crystal's relaxations, and DFT finished the one that gave this structure. No distortion of lower symmetry was looked for, except any that an order of spins or orbitals brings, so the crystal may be unstable against one.", "The hull is built from a list of measured and predicted phases of these elements, in the same method. Most of those were relaxed by a learned potential and then loosely by DFT, which in a few left the potential's cell as it was. Unlike the crystal, the competing phases and elements weren't searched for opposed orders of spins that no one atom holds, which could lower some of them.", "The crystal's relaxation began in space group P2_1/m with 20 atoms in the primitive cell, and didn't keep that symmetry.", "Through its 3 N, each Ba shares edges with 3 Ba, and corners with 9 Ba (Ba–N–Ba 89 to 180°). That count leaves out Ag.", "Each spin is spread over several atoms or lies between them. The spin density's absolute value adds up to 0.91 μB per formula unit, and the moments within atomic spheres, without their signs, to 0.05. The state that counts as parallel spins has a net moment of 0.46 μB per formula unit, though part of that state's own spin density is opposed, so that its absolute value adds up to 1.02. DFT often gives a metal weak moments that the real one lacks, so this one's may not be real.", "Against the structure on which the magnetic orders were first compared, the lowest one's relaxation strains the crystal by up to 10.1% and shifts atoms by up to 1.70 Å.", "Another opposed order of its spins, which wasn't relaxed, may lie as low, and would have somewhat different moments and bands."], "on_the_method": {"known_error": "On compounds with a large volume per atom in our tests, it missed measured formation enthalpies by 0.06 eV per atom and volumes by 1.7% on average. Its competing phases and elements may have used any of our builds. Put on one zero, their energies agreed within 0.13 meV per atom in nine of ten, but about one magnetic run in fifty ended in another state."}}, "run_times": {"relaxation_and_ground_state": ["The learned potential PET-MAD, first guess at the structure, which DFT may not use (20 atoms): 11 s on 4 vCPUs (AMD EPYC).", "r²SCAN+rVV10 single point, 14 runs: from 14 s (20 atoms, 60 k-points, light settings) to 72 s (20 atoms, 60 k-points, spin-polarised, light settings) on 16 vCPUs, summing to 8.8 min.", "r²SCAN+rVV10 relaxation, 4 runs (20 atoms): from 9 s (24 k-points, 2 steps) to 57 s (60 k-points, spin-polarised, 6 steps) on 16 vCPUs (AMD EPYC), summing to 1.9 min.", "r²SCAN+rVV10 single point, 22 runs (spin-polarised, light settings): from 64 s (20 atoms, 30 k-points) to 6.2 min (40 atoms, 16 k-points) on 4 vCPUs (Intel Xeon), summing to 65 min.", "r²SCAN+rVV10 single point, 9 runs (40 atoms, spin-polarised): from 2.0 min (8 k-points) to 8.8 min (100 k-points) on 16 vCPUs (Intel Xeon), summing to 41 min.", "r²SCAN+rVV10 relaxation, 2 runs (40 atoms, spin-polarised): 5.0 min (45 k-points, 7 steps) and 35 min (100 k-points, 12 steps) on 16 vCPUs (Intel Xeon).", "r²SCAN+rVV10 single point with band energies (40 atoms, 100 k-points, bands at 114 k-points, spin-polarised): 8.8 min on 16 vCPUs (Intel Xeon).", "Together these used 31 vCPU-hours."]}}